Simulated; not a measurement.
{"formula": "AlN", "crystal": "AlN", "space_group": "P6_3mc", "property": "how much a point defect lowers the lattice thermal conductivity", "of": {"defect": "Be on Al's site", "site": "2b (0.3333, 0.6667, 0.0017)", "charge": -1, "unpaired_electrons": 0, "guest's_distance_from_that_site_in_r²SCAN_Å": 0.03, "masses_amu": {"Be": 9.0, "Al": 27.0}, "1e20_per_cm3_as_percent_of_the_atoms": 0.1}, "series": ["Defects on Al's site in AlN, at a charge of −1, as scatterers of heat", "Be on Al's site in AlN, at each charge, as a scatterer of heat", "Be on Al's site in different crystals, at a charge of −1, as a scatterer of heat"], "method": {"programs": "VASP 6.6.1 for the forces, phono3py 4.13 for three-phonon scattering and the Boltzmann equation, FourPhonon 1.3 for four-phonon scattering, and our own scripts for the sum over the three lowest branches, isotope scattering (by Tamura's formula), relaxations, force constants and T-matrix", "steps": ["The defect's spin and starting structure were taken from a separate search of ours in VASP, among several structures. By that search's energies in r²SCAN, set against HSE06's band edges, this is its stable charge for Fermi levels from 1.28 to 5.6 eV above the valence-band top, in a gap of 5.6 eV.", "It was relaxed in r²SCAN in supercells of 72 and 192 sites, and from r²SCAN's structure in HSE06 and in PBEsol in 72, each at that method's own lattice constants, in a uniform background charge. Since one k-point can distort a defect in the small supercell, r²SCAN relaxed it there with 3 symmetric ones, and the force that one alone then leaves was taken out of the other two methods' relaxations. Its distances and stretching constants are given for the large supercell in r²SCAN, and for the small one in the other two.", "In each of those, force constants were calculated for the guest and its first neighbours, and for any far-moved or spin-bearing atoms and their neighbours, by moves of ±0.02 Å, with symmetry used for equivalent atoms. In r²SCAN's small supercell that was done for the nearest 18 atoms, out to about the second neighbours, and every method takes the outer ones' part from there. HSE06 and PBEsol take the change from the small supercell to the large one from r²SCAN. Further out, to about 9 Å, the change in the force constants comes from the defect's strain and the pure crystal's third-order constants.", "Each phonon's rate of scattering is the T-matrix's, which holds to all orders for one defect in an endless crystal (after Mingo and others, 2010). It's averaged over the defect's orientations, multiplied by the concentration, and added to the phonon's other rates. A rate that is given for a frequency is a weighted mean over the phonons within about 12% of it, each scaled to it as the fourth power (or within about 20% and as the square, for the pure crystal's). So near a sharp resonance it can be far from the rate at that very frequency. Mass and bonds interfere, so their separate parts don't add up to the whole. A resonance here is a frequency at which one scattering channel's phase shift rises through an odd multiple of π/2, where that channel scatters as strongly as it can. It may be sharp or very broad, and is counted only if the shift goes on by at least 0.1π before it falls back. The shifts are found with the crystal's spectrum smoothed over about 0.2% of its highest frequency, so a resonance that needs a sharper feature of that spectrum, such as a flat band's edge, isn't counted. In 200 tests on coarser grids of frequencies and wavevectors, 96% gave the same result within 3%. In the others the lowest resonance moved by up to 60%, or was found on only one grid.", "The pure crystal was relaxed in each method, at 0 K and with no thermal expansion. HSE06's was relaxed in r²SCAN with the hybrid's change in the forces and stress added, as found in a supercell of 72 atoms.", "Its harmonic force constants come from moving each atom by ±0.02 Å, in r²SCAN in a supercell of 192 atoms. HSE06's and PBEsol's are those, plus the method's own difference from r²SCAN in 72 atoms. Each supercell has one k-point, away from Γ, and a cutoff of 420 eV. The dipoles' long-range part has VASP's Born charges in PBEsol, and the electronic permittivity in r²SCAN from our DFT code. It's multiplied by 1.01 in HSE06 and 0.92 in PBEsol, as fitted to their distant force constants.", "Its third- and fourth-order constants were fitted to the forces in small, randomly shaken supercells, in r²SCAN and in PBEsol. HSE06 has no fit of its own. It takes r²SCAN's, with the third order multiplied by 0.99, the ratio of the two methods' cubic forces in one shaken supercell.", "The conductivity is the lattice's alone, with three-phonon, four-phonon and natural isotope scattering, and is a mean over directions unless one is named. Relaxation times were summed over a mesh of 10,625 wavevectors, except in the three lowest branches, which our own script summed over 6,000 distinct ones that crowd towards Γ. There the three- and four-phonon rates are interpolated, with the three-phonon ones near Γ calculated on meshes two and four times as fine. For longer waves than were calculated, both are taken to fall as the square of the frequency. What the full solution of the Boltzmann equation adds to the relaxation times' result was taken from a mesh of 2,025 wavevectors, and the tunnelling between branches was added."], "known_error": "This method missed our pass mark against measurements at 300 K. For 11 impurities that give few free carriers, r²SCAN's added thermal resistivity is typically off by a factor of 1.6, either way, where the mark was 1.5. The worst three are off by 2.5 to 3, and the conductivity itself typically by 22%. Of 21 pairs of their samples that differ clearly, 15 are in the right order. A twelfth impurity gave no result. It's much worse for dopants that give free carriers. For five in Si, 3C-SiC and GaN, the measured added resistivity is typically four times r²SCAN's, and can be far more, probably because the carriers' own scattering is left out. So these values aren't those of a crystal with that many free carriers. The change in the force constants is cut off beyond the nearest atoms, in every method alike. Against r²SCAN's own forces for a frozen sound wave, on ten dopants, that put the bonds' part of the scattering off by about 10% in the middle of the acoustic band, and by a typical factor of 1.5 (2.7 at worst) at the lowest frequencies tested, either way. Against published calculations of 12 defects, r²SCAN's added resistivity is within 40% for nine. For three shallow dopants it's about two to four times smaller than theirs, which we haven't explained."}, "results": {"r²SCAN": {"mean_conductivity_at_300_K_without_free_carriers_W_per_m_K": {"pure": 339, "1e17 per cm³": 339, "1e18 per cm³": 338, "1e19 per cm³": 326, "1e20 per cm³": 257, "1e21 per cm³": 125}, "defects_per_cm3_that_lower_it_by": {"a tenth": 3e+19, "half": 4.5e+20}, "with_1e20_defects_per_cm3": {"fall_at_300_K_percent": 24, "added_thermal_resistivity_at_300_K_m_K_per_kW": 0.95, "conductivity_at_300_K_with_part_of_the_scattering_W_per_m_K": {"the change of mass alone": 285, "the change of the bonds alone": 244}, "other_conductivities_W_per_m_K": {"across c, at 300 K": {"pure": 347, "with_defects": 264}, "along c, at 300 K": {"pure": 324, "with_defects": 243}, "at 200 K": {"pure": 724, "with_defects": 458}, "at 400 K": {"pure": 219, "with_defects": 179}, "at 600 K": {"pure": 129, "with_defects": 113}, "with boundaries that limit free paths to 20 nm, at 300 K": {"pure": 36.8, "with_defects": 31.9}, "with boundaries that limit free paths to 100 nm, at 300 K": {"pure": 103, "with_defects": 78.6}, "with boundaries that limit free paths to 1000 nm, at 300 K": {"pure": 227, "with_defects": 164}}, "below_which_half_of_the_heat_is_carried_by_relaxation_times_at_300_K": {"frequency_THz": {"pure": 5.4}, "free_path_nm": {"pure": 280}}, "mean_scattering_rates_of_phonons_at_300_K_per_ns": {"2 THz": {"by_the_defects": 0.088, "by_their_mass_alone": 0.047, "by_their_bonds_alone": 0.05, "in_the_pure_crystal": 3.2}, "3 THz": {"by_the_defects": 0.48, "by_their_mass_alone": 0.23, "by_their_bonds_alone": 0.34, "in_the_pure_crystal": 7.0}, "4 THz": {"by_the_defects": 1.6, "by_their_mass_alone": 0.71, "by_their_bonds_alone": 1.4, "in_the_pure_crystal": 13}, "6 THz": {"by_the_defects": 8.3, "by_their_mass_alone": 3.5, "by_their_bonds_alone": 12, "in_the_pure_crystal": 32}, "8 THz": {"by_the_defects": 47, "by_their_mass_alone": 19, "by_their_bonds_alone": 58, "in_the_pure_crystal": 63}, "12 THz": {"by_the_defects": 97, "by_their_mass_alone": 72, "by_their_bonds_alone": 110, "in_the_pure_crystal": 150}}}, "lowest_resonance": "none up to 13 THz, below which over 90% of the pure crystal's heat is carried", "the_guest's_neighbours": [{"to": "1 N", "distance_Å": 1.83, "stretching_constant_eV_per_Å2": 1.0}, {"to": "3 N", "distance_Å": 1.84, "stretching_constant_eV_per_Å2": 0.7}], "Al's_neighbours_in_the_pure_crystal": [{"to": "3 N", "distance_Å": 1.89, "stretching_constant_eV_per_Å2": 9.0}, {"to": "1 N", "distance_Å": 1.9, "stretching_constant_eV_per_Å2": 8.2}], "principal_stiffnesses_against_moving_that_atom_alone_eV_per_Å2": {"Be": [9.3, 9.3, 9.5], "Al in the pure crystal": [20.8, 23.0, 23.0]}}, "HSE06": {"mean_conductivity_at_300_K_without_free_carriers_W_per_m_K": {"pure": 334, "1e17 per cm³": 334, "1e18 per cm³": 333, "1e19 per cm³": 322, "1e20 per cm³": 254, "1e21 per cm³": 124}, "defects_per_cm3_that_lower_it_by": {"a tenth": 3e+19, "half": 4.6e+20}, "with_1e20_defects_per_cm3": {"fall_at_300_K_percent": 24, "added_thermal_resistivity_at_300_K_m_K_per_kW": 0.95, "conductivity_at_300_K_with_part_of_the_scattering_W_per_m_K": {"the change of mass alone": 282, "the change of the bonds alone": 246}, "other_conductivities_W_per_m_K": {"across c, at 300 K": {"pure": 342, "with_defects": 260}, "along c, at 300 K": {"pure": 320, "with_defects": 241}, "at 200 K": {"pure": 712, "with_defects": 451}, "at 400 K": {"pure": 216, "with_defects": 177}, "at 600 K": {"pure": 127, "with_defects": 112}, "with boundaries that limit free paths to 20 nm, at 300 K": {"pure": 36.8, "with_defects": 31.8}, "with boundaries that limit free paths to 100 nm, at 300 K": {"pure": 102, "with_defects": 78.1}, "with boundaries that limit free paths to 1000 nm, at 300 K": {"pure": 224, "with_defects": 162}}, "below_which_half_of_the_heat_is_carried_by_relaxation_times_at_300_K": {"frequency_THz": {"pure": 5.3}, "free_path_nm": {"pure": 280}}, "mean_scattering_rates_of_phonons_at_300_K_per_ns": {"2 THz": {"by_the_defects": 0.089, "by_their_mass_alone": 0.049, "by_their_bonds_alone": 0.049, "in_the_pure_crystal": 3.3}, "3 THz": {"by_the_defects": 0.49, "by_their_mass_alone": 0.24, "by_their_bonds_alone": 0.34, "in_the_pure_crystal": 7.1}, "4 THz": {"by_the_defects": 1.6, "by_their_mass_alone": 0.73, "by_their_bonds_alone": 1.3, "in_the_pure_crystal": 14}, "6 THz": {"by_the_defects": 8.6, "by_their_mass_alone": 3.6, "by_their_bonds_alone": 11, "in_the_pure_crystal": 32}, "8 THz": {"by_the_defects": 50, "by_their_mass_alone": 20, "by_their_bonds_alone": 53, "in_the_pure_crystal": 65}, "12 THz": {"by_the_defects": 100, "by_their_mass_alone": 73, "by_their_bonds_alone": 110, "in_the_pure_crystal": 150}}}, "lowest_resonance": "none up to 13 THz, below which over 90% of the pure crystal's heat is carried", "the_guest's_neighbours": [{"to": "1 N", "distance_Å": 1.82, "stretching_constant_eV_per_Å2": 1.2}, {"to": "3 N", "distance_Å": 1.84, "stretching_constant_eV_per_Å2": 0.7}], "Al's_neighbours_in_the_pure_crystal": [{"to": "3 N", "distance_Å": 1.89, "stretching_constant_eV_per_Å2": 8.8}, {"to": "1 N", "distance_Å": 1.9, "stretching_constant_eV_per_Å2": 7.9}], "principal_stiffnesses_against_moving_that_atom_alone_eV_per_Å2": {"Be": [9.7, 9.7, 9.9], "Al in the pure crystal": [20.6, 22.8, 22.8]}}, "PBEsol": {"mean_conductivity_at_300_K_without_free_carriers_W_per_m_K": {"pure": 308, "1e17 per cm³": 308, "1e18 per cm³": 307, "1e19 per cm³": 297, "1e20 per cm³": 234, "1e21 per cm³": 114}, "defects_per_cm3_that_lower_it_by": {"a tenth": 3.1e+19, "half": 4.5e+20}, "with_1e20_defects_per_cm3": {"fall_at_300_K_percent": 24, "added_thermal_resistivity_at_300_K_m_K_per_kW": 1.0, "conductivity_at_300_K_with_part_of_the_scattering_W_per_m_K": {"the change of mass alone": 260, "the change of the bonds alone": 233}, "other_conductivities_W_per_m_K": {"across c, at 300 K": {"pure": 314, "with_defects": 240}, "along c, at 300 K": {"pure": 297, "with_defects": 224}, "at 200 K": {"pure": 644, "with_defects": 408}, "at 400 K": {"pure": 201, "with_defects": 165}, "at 600 K": {"pure": 118, "with_defects": 104}, "with boundaries that limit free paths to 20 nm, at 300 K": {"pure": 35.5, "with_defects": 30.9}, "with boundaries that limit free paths to 100 nm, at 300 K": {"pure": 97.6, "with_defects": 75.3}, "with boundaries that limit free paths to 1000 nm, at 300 K": {"pure": 211, "with_defects": 154}}, "below_which_half_of_the_heat_is_carried_by_relaxation_times_at_300_K": {"frequency_THz": {"pure": 5.2}, "free_path_nm": {"pure": 260}}, "mean_scattering_rates_of_phonons_at_300_K_per_ns": {"2 THz": {"by_the_defects": 0.1, "by_their_mass_alone": 0.056, "by_their_bonds_alone": 0.053, "in_the_pure_crystal": 3.7}, "3 THz": {"by_the_defects": 0.55, "by_their_mass_alone": 0.27, "by_their_bonds_alone": 0.38, "in_the_pure_crystal": 7.8}, "4 THz": {"by_the_defects": 1.8, "by_their_mass_alone": 0.83, "by_their_bonds_alone": 1.4, "in_the_pure_crystal": 15}, "6 THz": {"by_the_defects": 11, "by_their_mass_alone": 4.3, "by_their_bonds_alone": 11, "in_the_pure_crystal": 36}, "8 THz": {"by_the_defects": 53, "by_their_mass_alone": 23, "by_their_bonds_alone": 45, "in_the_pure_crystal": 70}, "12 THz": {"by_the_defects": 100, "by_their_mass_alone": 81, "by_their_bonds_alone": 110, "in_the_pure_crystal": 180}}}, "lowest_resonance": "none up to 12 THz, below which over 90% of the pure crystal's heat is carried", "the_guest's_neighbours": [{"to": "1 N", "distance_Å": 1.82, "stretching_constant_eV_per_Å2": 1.6}, {"to": "3 N", "distance_Å": 1.84, "stretching_constant_eV_per_Å2": 1.1}], "Al's_neighbours_in_the_pure_crystal": [{"to": "3 N", "distance_Å": 1.89, "stretching_constant_eV_per_Å2": 8.8}, {"to": "1 N", "distance_Å": 1.9, "stretching_constant_eV_per_Å2": 7.9}], "principal_stiffnesses_against_moving_that_atom_alone_eV_per_Å2": {"Be": [9.5, 9.5, 9.7], "Al in the pure crystal": [19.6, 21.8, 21.8]}}}, "agreement": "At 300 K, 1e20 of these defects per cm³ lower the mean conductivity by 24% in r²SCAN, 24% in HSE06 and 24% in PBEsol. So the methods agree closely on the added resistivity, whose largest value is 1.08 times the smallest. Beside that of the Al that it replaces, the guest's mean stiffness is 58% lower in r²SCAN, 56% lower in HSE06 and 55% lower in PBEsol. In every method the change of the bonds alone scatters more than that of mass. None of them has a resonance in the range that was searched.", "structure": {"host": {"cell_in_Å": {"r²SCAN": {"a": 3.105, "c": 4.976}, "HSE06": {"a": 3.104, "c": 4.975}, "PBEsol": {"a": 3.113, "c": 4.982}}, "sites_in_r²SCAN": [["Al", "2b", 0.3333, 0.6667, 0.0017], ["N", "2b", 0.3333, 0.6667, 0.3833]], "starting_structure": "a measured one from the Crystallography Open Database"}, "the_guest's_place_in_r²SCAN_as_fractions_of_the_cell": [0.333, 0.666, 0.008], "nearby_atoms_in_r²SCAN_in_Å_from_the_guest_with_x_along_a_and_y_in_the_plane_of_a_and_b": [["Be", 0.0, 0.0, 0.0], ["N", 0.0, 0.0, 1.83], ["N", 1.51, -0.87, -0.59], ["N", 0.0, 1.74, -0.59], ["N", -1.51, -0.87, -0.59], ["Al", 1.53, -0.88, 2.42], ["Al", 0.0, 1.76, 2.42], ["Al", -1.53, -0.88, 2.42], ["Al", -1.53, -0.88, -2.47], ["Al", 1.53, -0.88, -2.47], ["Al", 0.0, 1.77, -2.47], ["Al", -1.53, 2.65, -0.03], ["Al", 1.53, -2.65, -0.03], ["Al", 3.06, 0.0, -0.03], ["Al", 1.53, 2.65, -0.03], ["Al", -3.06, 0.0, -0.03], ["Al", -1.53, -2.65, -0.03], ["N", 0.0, 0.0, -3.13]]}, "notes": {"on all the methods": ["These values are for this defect alone, spread at random, with no clusters or precipitates. The higher concentrations may be far more than the crystal can dissolve.", "A charged defect comes with free carriers or with other defects that balance its charge, and their own scattering is left out, as is any heat that carriers conduct. For a shallow dopant, the free carriers can scatter more than the dopant does.", "The charge's pull on the ions is included only within the supercell. In 16 tests in r²SCAN, carrying it on to 11 Å by Coulomb's law typically raised the added resistivity by about 10% (from −4 to +21%), so it's probably a little low here, unless other charges screen that pull. The rates at the lowest frequencies typically rose by half, and at most nearly threefold, while some others fell. In 56 more tests it moved the lowest resonance by over 10% in about a tenth, and at most by a factor of two.", "Spin–orbit coupling is left out.", "In r²SCAN, the added resistivity at 1e20 per cm³ changes by 1.5% without the finest mesh of wavevectors, by relaxation times, and by 6.2% if the second neighbours' own force constants come from the strain alone.", "The pure crystal's own force constants and scattering rates were calculated once beforehand, in 203 core-hours, which the runs below leave out.", "VASP prints its BRMIX warning once in a charged cell's first, rough run, since that starts from neutral atoms' density. That one is harmless."]}, "run_times": ["r²SCAN relaxation in VASP, 2 runs (72 to 192 atoms): 281 to 604 s each on 32 vCPUs (AMD EPYC, Intel Xeon).", "r²SCAN relaxation in VASP (72 atoms): 84 s on 16 vCPUs (Intel Xeon).", "r²SCAN force constants in VASP (72 atoms): 1,419 s on 16 vCPUs (AMD EPYC).", "the change in the force constants, and the supercell's stability, 4 runs: 1 to 2 s each on 4 vCPUs (AMD EPYC).", "r²SCAN force constants in VASP, 2 runs (192 atoms): 974 to 1,084 s each on 32 vCPUs (AMD EPYC, Intel Xeon).", "the T-matrix, and the Boltzmann equation in phono3py, 3 runs: 175 to 229 s each on 16 vCPUs (AMD EPYC, Intel Xeon).", "the scattering's phase shifts, for any resonances, 3 runs: 51 to 73 s each on 16 vCPUs (AMD EPYC).", "HSE06 relaxation in VASP (72 atoms): 279 s on 16 vCPUs (AMD EPYC).", "HSE06 force constants in VASP (72 atoms): 1,269 s on 16 vCPUs (AMD EPYC).", "PBEsol relaxation in VASP (72 atoms): 66 s on 16 vCPUs (AMD EPYC).", "PBEsol force constants in VASP (72 atoms): 264 s on 16 vCPUs (Intel Xeon)."]}